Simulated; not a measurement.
{"film": "amorphous In–Ga oxide (In:Ga = 1:2)", "defect": "one H in an oxygen vacancy", "method": "Plane-wave PAW DFT in VASP 6.6.1, with the potentials In_d, Ga_d_GW, Zn, O and H, at 450 eV, in a periodic amorphous cell of about 72 metal atoms, made self-consistent at the one k-point (¼, ¼, ¼). Each run begins with a rough one in PBEsol, which in a charged cell gives a BRMIX warning, as it starts from neutral atoms. Every run is a single point at a structure that r²SCAN relaxed in our DFT code, in a cell that a learned potential had quenched. A defect's structure is a minimum from a search about one site. It needn't be the lowest there, nor its charge the stable one. The cell has one defect for about 100 O, and a uniform background cancels any charge. Its O are matched to the perfect film's by the least movement, which also names any vacant site, and a distance from the defect is from the nearest of that site and its H. r²SCAN and LAK are meta-GGAs, and HSE06 is a screened hybrid. A quadrupole coupling, as NMR sees it, is C_Q = eQV_zz/h, where V_zz is the largest principal value in size of the electric field gradient at the nucleus, with the atoms at rest and no spin. η is that tensor's asymmetry, from 0 to 1, and near 1 the sign of C_Q means little. Q is 2.85783 for ²H, −25.58 for ¹⁷O, 772 for ¹¹⁵In, 107 for ⁷¹Ga and 122 for ⁶⁷Zn, in mb (Pyykkö, Mol. Phys. 116, 1328, 2018), the last good to 8%. The cores are frozen, so their polarisation is left out. The atoms described are any H, any hydroxyl's O, the nearest metal to any H on metal and, where electrons are trapped, the nearby metal or pair of metals whose spheres gain most s electrons in r²SCAN. Beside an H, those must also match the metals that hold the electrons in our DFT code. If that leaves no O or no metal, the most changed one is added, which is that within 4 Å whose 1s level the defect moves most, up or down. In, Ga and Zn count as bonded to O within 2.65, 2.35 and 2.5 Å, and to H within 2.45, 2.2 and 2.25, and H to O within 1.3.", "film's_making": "The film is modelled by 8 cubic, periodic and stoichiometric cells of 180 atoms, with no surface and no hydrogen of their own. A learned potential cooled each from a melt, at 10 K/ps from 1,900 to 700 K, at no pressure. r²SCAN relaxed the cells to zero pressure, though a cube keeps a shear stress of about 1 GPa, and aged them: it put a vacancy (neutral, and +2) or a proton at each O, or a hydride beside each metal atom, relaxed, undid that and relaxed again, and kept any form that was over 0.04 eV lower with no O–O or metal–metal bond. A wider search can still find lower ones. A sputtered or ALD film isn't made so, and its structure may differ.", "known_errors": "Against PySCF's r²SCAN with all electrons in 11 small molecules, the gradients at In, Ga and Zn were on average 10 to 12% too small with the usual potentials, and 2 to 4% with semicore ones, which free the next s and p shells. With either they were about 4% too small at O, and 3% too large at H. In four cells of amorphous InGaZnO₄, semicore potentials raised In's by 10%, Ga's by 9% and Zn's by 4%. No value here is corrected for that. In five defects' cells with the usual potentials, a cutoff of 600 eV or four k-points moved an element's in r²SCAN by under 1% on average. No larger cell was tried, and no second code has repeated a film.", "lab_check": "Against seven measured couplings of Zn, Ga and O in crystalline oxides and hydroxides, r²SCAN's median miss was 20%, which misses our bar of 15%, LAK's 20% and HSE06's 18%. r²SCAN's were 20 to 26% too small at three Ga, 43% at the one Zn, and up to 17% too large at three O. With semicore potentials, which we tried afterwards, its median miss was 18%. We found none at In or H, or in a film.", "series": "Quadrupole couplings: single H atoms in oxygen vacancies in amorphous In–Ga oxide (In:Ga = 1:2)", "cell": {"name": "cell 7, site 131", "atoms_with_no_defect": "In24 Ga48 O108", "side_Å": 13.11, "film's_density_g/cm³": 5.82}, "charge": "−1", "hydrogen_is": "H on metal", "metals_about_the_vacant_site_in_the_perfect_film": "InGa2", "atoms_within_4_Å_of_the_defect_or_described_below,_by_their_numbers_in_this_cell,_xyz_in_Å": "the vacant site: 1.56 -0.34 0.38; H 179: 0.00 0.00 0.00; Ga 43: 2.47 -1.02 -0.55; Ga 63: -0.56 -1.26 0.68; In 15: 2.04 0.61 1.55; O 133: 0.22 1.23 -1.97; O 146: -1.51 -1.46 -1.13; O 170: 0.11 -0.11 2.41; O 111: 0.12 2.18 1.18; Ga 25: -1.29 1.07 1.93; O 140: 1.21 -2.23 -1.43; In 3: -0.02 -0.85 -2.56; O 107: 2.79 0.12 -2.04; In 0: -0.83 2.54 -0.76; O 72: -2.32 1.51 0.33; O 120: -2.25 -0.83 1.56; O 166: 0.22 -2.86 1.07; O 164: 3.76 -0.89 2.33; O 127: 3.86 -2.32 -0.43; In 6: -3.21 -0.40 -0.48; Ga 38: 1.99 1.77 -2.13; O 79: 3.29 2.23 1.87; O 118: 2.52 2.92 -0.80; Ga 60: 1.08 -3.48 2.53; O 136: 5.25 0.69 0.07; Ga 65: 5.34 -0.57 1.46; O 100: 2.18 0.42 4.22", "about_this_form": ["A wider search in r²SCAN has since found a lower form at this site and charge.", "Its H is bonded as at charge +1, and metals nearby trap the two further electrons. Except in Ga-rich films with no In, such forms nearly always lie over their site's form at +1 in HSE06, even with the Fermi level at the conduction edge."], "nuclei": [{"nucleus": "²H of atom 179", "is": "an H on metal", "neighbours_(and_how_many_O_each_metal_has)": "Ga at 1.54 Å (4 O); nearest O at 2.34 and 2.38 Å", "C_Q_MHz": {"r²SCAN": 0.073, "LAK": 0.076, "HSE06": 0.074}, "η": {"r²SCAN": 0.1, "LAK": 0.1, "HSE06": 0.08}}, {"nucleus": "¹⁷O of atom 120", "is": "the most changed O within 4 Å", "neighbours_(and_how_many_O_each_metal_has)": "Ga at 1.90 Å (4 O), Ga at 1.95 Å (4 O), Ga at 2.16 Å (5 O), In at 2.29 Å (6 O)", "from_the_defect_Å": 2.85, "in_the_perfect_film": "Ga at 1.83 Å (4 O), Ga at 1.93 Å (5 O), In at 2.11 Å (5 O)", "moved_from_there_Å": 0.48, "in_the_perfect_film_in_r²SCAN": {"C_Q_MHz": 4.76, "η": 0.38}, "C_Q_MHz": {"r²SCAN": -2.85, "LAK": -2.68, "HSE06": -2.99}, "η": {"r²SCAN": 0.34, "LAK": 0.38, "HSE06": 0.28}}, {"nucleus": "⁷¹Ga of atom 63", "is": "the nearest metal to an H on metal", "neighbours": "O at 1.82, 1.95, 2.05 and 2.18 Å; H at 1.54 Å; nearest metal Ga at 2.74 Å", "from_the_defect_Å": 1.54, "in_the_perfect_film": "O at 1.83, 1.83, 1.86 and 1.91 Å; nearest metal Ga at 2.93 Å", "moved_from_there_Å": 0.53, "in_the_perfect_film_in_r²SCAN": {"C_Q_MHz": 16.6, "η": 0.68}, "C_Q_MHz": {"r²SCAN": -33.4, "LAK": -33.8, "HSE06": -34.2}, "η": {"r²SCAN": 0.41, "LAK": 0.42, "HSE06": 0.43}}, {"nucleus": "¹¹⁵In of atom 15", "is": "a metal with a share of the trapped electrons", "neighbours": "O at 2.08, 2.23, 2.41 and 2.51 Å; nearest metal Ga at 2.69 Å", "from_the_defect_Å": 1.58, "in_the_perfect_film": "O at 2.03, 2.06, 2.25, 2.27, 2.29 and 2.52 Å; nearest metal Ga at 3.09 Å", "moved_from_there_Å": 0.57, "s_electrons_gained_in_r²SCAN": 0.12, "in_the_perfect_film_in_r²SCAN": {"C_Q_MHz": -300, "η": 0.44}, "C_Q_MHz": {"r²SCAN": 320, "LAK": 326, "HSE06": 339}, "η": {"r²SCAN": 0.95, "LAK": 0.96, "HSE06": 0.96}}, {"nucleus": "⁷¹Ga of atom 43", "is": "a metal with a share of the trapped electrons", "neighbours": "O at 1.90, 1.91 and 1.95 Å; nearest metal In at 2.69 Å", "from_the_defect_Å": 1.46, "in_the_perfect_film": "O at 1.81, 1.83, 1.83 and 1.86 Å; nearest metal Ga at 3.06 Å", "moved_from_there_Å": 0.37, "s_electrons_gained_in_r²SCAN": 0.1, "in_the_perfect_film_in_r²SCAN": {"C_Q_MHz": -11.5, "η": 0.99}, "C_Q_MHz": {"r²SCAN": -18.5, "LAK": -20.4, "HSE06": -19.0}, "η": {"r²SCAN": 0.79, "LAK": 0.72, "HSE06": 0.78}}], "other_atoms_within_4_Å": {"columns": "the atom (and its neighbours), its distance from the defect in Å, C_Q in MHz in the perfect film in r²SCAN, the same here in r²SCAN, LAK and HSE06, and η here in r²SCAN", "rows": ["O 133 (In2Ga) 2.34 5.75 5.20 4.91 5.43 0.32", "O 146 (In2Ga2, was In2Ga) 2.38 5.55 -2.80 -2.65 -2.96 0.61", "O 170 (In2Ga2) 2.42 -3.33 2.39 2.25 2.50 0.84", "O 111 (In2Ga2) 2.48 1.43 -1.72 -1.69 -1.73 0.25", "Ga 25 (5 O) 2.56 11.5 -13.2 -13.3 -13.5 0.51", "O 140 (In3Ga) 2.64 -2.42 2.88 2.77 3.00 0.89", "In 3 (6 O) 2.70 252 -203 -200 -212 0.76", "O 107 (InGa2) 2.75 4.98 5.07 4.71 5.25 0.71", "In 0 (5 O) 2.78 -132 -102 -102 -108 0.48", "O 72 (In3Ga) 2.78 2.20 1.78 1.81 1.73 0.47", "O 166 (InGa2) 2.94 5.42 5.65 5.26 5.89 0.68", "O 164 (InGa2) 2.99 -4.59 -4.45 -4.26 -4.62 0.65", "O 127 (InGa2) 3.14 5.52 5.60 5.24 5.82 0.21", "In 6 (6 O, was 5 O) 3.27 311 -381 -379 -407 0.77", "Ga 38 (4 O) 3.31 11.8 14.8 14.9 15.3 0.59", "O 79 (In3) 3.44 4.60 4.78 4.40 5.03 0.59", "O 118 (InGa2) 3.60 5.40 5.40 5.12 5.58 0.45", "Ga 60 (4 O) 3.83 9.9 10.4 10.4 10.8 0.29", "O 136 (InGa2) 3.84 6.28 6.40 6.07 6.58 0.35", "Ga 65 (4 O) 3.93 -14.8 -14.2 -14.2 -14.8 0.23", "O 100 (In2Ga, was In3Ga) 3.96 2.08 3.46 3.21 3.65 0.90"]}, "run_times": ["r²SCAN ground state, with core levels and field gradients, in VASP, 2 runs (180 atoms): 566 to 595 s each on 16 vCPUs (AMD EPYC, Intel Xeon).", "LAK ground state, with core levels and field gradients, in VASP (180 atoms): 1,340 s on 16 vCPUs (AMD EPYC).", "HSE06 ground state, with core levels and field gradients, in VASP (180 atoms): 3,995 s on 16 vCPUs (Intel Xeon)."]}